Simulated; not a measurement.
{"formula": "PbZrO3", "space_group": "Pm-3m", "property": "electric field gradients and quadrupole couplings", "method": {"name": "r²SCAN", "program": "dft", "known_error": "In our tests on 74 crystals, 83 quadrupole couplings of various elements lay typically 10% from the measured ones, and within 25% four times in five, though small ones can be far off."}, "notes": ["The gradients are for atoms at rest. Vzz is the tensor's principal value of largest size. A coupling is the size of eQVzz/h, for the isotope's tabulated quadrupole moment Q (Stone, IAEA, INDC(NDS)-0833, 2021).", "Spin–orbit coupling is left out, which can move the gradients at and beside Pb. In our tests it moved some heavy elements' by next to nothing, and Bi's in Bi₂Se₃ by over half.", "The remaining notes are on the crystal's structure and ground state.", "The gap in r²SCAN is typically 20 to 30% too narrow, by our tests.", "With spin–orbit coupling a gap in r²SCAN is usually too narrow, so it needn't be nearer the real one than the gap without."], "caution": "The crystal's structure or ground state is in some doubt; see the notes after the results.", "structure": {"cell": {"a": 4.16}, "sites": [["Pb", "1a", 0, 0, 0], ["Zr", "1b", 0.5, 0.5, 0.5], ["O", "3c", 0, 0.5, 0.5]], "relaxed_in": "r²SCAN", "starting_structure": "a calculated one from the Materials Project"}, "values": {"sites": {"Pb": {"Vzz_1e21_V_per_m2": 0.0}, "Zr": {"Vzz_1e21_V_per_m2": 0.0}, "O": {"Vzz_1e21_V_per_m2": -3.09, "asymmetry": 0.0, "Vzz_axis": "along ⟨100⟩ (towards a neighbouring Zr)", "isotope": "17O", "quadrupole_coupling_size_MHz": 1.91, "highest_NQR_line_MHz": 0.574}}}, "ground_state": {"method": "r²SCAN", "program": "dft", "energy_above_hull_meV_per_atom": 92, "magnetic_order": "none"}, "notes_on_the_results": {"notes": ["By Löwdin's projections, O's p orbital along the axis of Vzz holds 1.68 electrons, and the two across it 1.66 each on average. These counts move charge from anions to cations, so they compare only between sites with like neighbours, and to about 0.03 electron. So small an imbalance says little about the gradient.", "The remaining notes are on the crystal's structure and ground state.", "Another structure of this formula, a measured one (COD 2003071) in space group Pbam, lies 58 meV per atom below the crystal."]}, "run_times": {"this_property": ["r²SCAN single point with electric field gradients (5 atoms, 500 k-points): 2 s on 4 vCPUs (AMD EPYC).", "r²SCAN single point (5 atoms, 500 k-points): 3 s on 4 vCPUs (Intel Xeon).", "Together these used 20 vCPU-seconds."]}}